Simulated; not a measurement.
{"formula": "Cs3Er2YS6", "space_group": "C2/m", "property": "relaxed structure and formation energy", "method": {"name": "r²SCAN+rVV10", "program": "our DFT code"}, "notes": ["A learned potential took the relaxation's first steps, and DFT finished it. No distortion of lower symmetry was looked for, except any that an order of spins or orbitals brings, so the crystal may be unstable against one.", "The hull is built from a list of measured and predicted phases of these elements, in the same method. Most of those were relaxed by a learned potential and then loosely by DFT, which in a few left the potential's cell as it was.", "A label such as Cs1 counts that element's sites, in the structure's order.", "The formation energy is relative to bcc Cs, hcp Er (taken without spin, though weak 5d moments would lower that metal by about 20 meV per atom in r²SCAN with 4f frozen), hcp Y (ferromagnetic in r²SCAN+rVV10, unlike the real metal; the moments lower that metal by about 40 meV per Y atom) and orthorhombic S₈.", "Our list of phases has no other structure of this formula, so none was compared.", "Er is calculated as trivalent, with its 4f electrons held in the core, so their moment and levels are left out. Its PAW file is pslibrary's, regenerated with an added f projector that was set by agreement with VASP.", "Holding 4f in the core leaves false steps in formation energy from one lanthanide to the next. The energy above the hull mostly cancels these steps. A frozen 4f shell overstates the lanthanides' contraction. In our r²SCAN tests against measured cells, insulators' volumes were typically 2% too large with Pr or Nd and 1 to 2% too small with Dy to Tm, against 0.5% too large with Y, La or Lu.", "The gap in r²SCAN+rVV10 is usually too narrow, but the 4f levels that are left out, above all Pr's and Tb's, can really lie inside a wide gap, and make the real one narrower still."], "values": {"formation_energy_eV_per_atom": -2.176, "energy_above_hull_meV_per_atom": 3, "band_gap_eV": 2.42, "gap_is_direct": false, "least_direct_gap_eV": 2.76, "density_g_per_cm3": 4.98, "volume_Å3_per_atom": 28.18, "magnetic_order_without_4f_moments": "none", "dimensions_of_bonding": 3, "is_polar": false, "nearest_neighbours_Å": {"Er–S": 2.74, "Y–S": 2.76, "Cs–S": 3.44}, "neighbours": {"Cs1": "6 S (2 at 3.44 and 4 at 3.46 Å)", "Cs2": "6 S (2 at 3.44, 2 at 3.45 and 2 at 3.46 Å)", "Er": "6 S at 2.74 Å [ErS₆ octahedron, angles 85 to 94°]", "Y": "6 S at 2.76 Å [YS₆ octahedron, angles 85 to 95°]", "S1": "2 Er at 2.74 Å, 1 Y at 2.76 Å and 3 Cs (1 at 3.44 and 2 at 3.45 Å)", "S2": "2 Er at 2.74 Å, 1 Y at 2.76 Å and 3 Cs (1 at 3.44 and 2 at 3.46 Å)"}, "lowest_mixture_of_other_formulas": [{"formula": "CsErS2", "space_group": "P6_3/mmc", "share_of_atoms": 0.667, "formation_energy_eV_per_atom": -2.178, "structure_is_by_analogy": true}, {"formula": "CsYS2", "space_group": "P6_3/mmc", "share_of_atoms": 0.333, "formation_energy_eV_per_atom": -2.181, "structure_is_by_analogy": true}], "energy_above_that_mixture_meV_per_atom": 3}, "structure": {"cell": {"a": 6.981, "b": 12.09, "c": 8.343, "beta": 106.2}, "sites": [["Cs", "2a", 0, 0, 0], ["Cs", "4g", 0, 0.3338, 0], ["Er", "4h", 0, 0.1667, 0.5], ["Y", "2d", 0, 0.5, 0.5], ["S", "4i", 0.2245, 0, 0.6818], ["S", "8j", 0.2288, 0.3319, 0.682]], "relaxed_in": "r²SCAN+rVV10", "before_relaxation": {"source": "a calculated one from the Alexandria database", "space_group": "C2/m", "cell": {"a": 7.076, "b": 12.255, "c": 8.396, "beta": 106.31}, "sites": [["Cs", "2a", 0, 0, 0], ["Cs", "4g", 0, 0.3336, 0], ["Er", "4h", 0, 0.1667, 0.5], ["Y", "2d", 0, 0.5, 0.5], ["S", "4i", 0.2243, 0, 0.6806], ["S", "8j", 0.2282, 0.3321, 0.6807]]}}, "notes_on_the_results": {"notes": ["Through its 6 S, Er shares edges with 3 Er and 3 Y. Through its 6 S, Y shares edges with 6 Er. That count leaves out Cs.", "No moments survive from a start with parallel spins.", "The band gap is indirect, from Γ to the zone-boundary point k = (0.5, 0.5, −0.5). The least direct gap lies at a point near k = (0.5, 0.39, −0.5). Here k is in the reciprocal axes of the conventional cell."], "on_the_method": {"known_error": "On compounds with a large volume per atom in our tests, it missed measured formation enthalpies by 0.06 eV per atom and volumes by 1.7% on average. Its competing phases and elements may have used any of our builds. Put on one zero, their energies agreed within 0.13 meV per atom in nine of ten, but about one magnetic run in fifty ended in another state."}}, "run_times": {"relaxation_and_ground_state": ["The learned potential PET-OMat, first guess at the structure, which DFT may not use (12 atoms): 10 s on 4 vCPUs (AMD EPYC).", "Our DFT code, r²SCAN+rVV10 single point (12 atoms, 30 k-points, spin-polarised): 25 s on 4 vCPUs (Intel Xeon).", "Our DFT code, r²SCAN+rVV10 single point (12 atoms, 108 k-points): 16 s on 16 vCPUs (Intel Xeon).", "Our DFT code, r²SCAN+rVV10 relaxation (12 atoms, 30 k-points, 5 steps): 8 s on 16 vCPUs (Intel Xeon).", "Our DFT code, r²SCAN+rVV10 single point with band energies, 3 runs (12 atoms, 30 k-points): from 8 s (bands at 36 k-points) to 12 s (bands at 77 k-points) on 16 vCPUs (Intel Xeon), summing to 30 s.", "Together these used 17 vCPU-minutes."]}}